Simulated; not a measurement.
{"formula": "SrPdAuAl2", "space_group": "P4/nmm", "property": "electric field gradients and quadrupole couplings", "method": {"name": "r²SCAN", "program": "our DFT code", "known_error": "These runs use's own PAW data, which differ from the ground state's."}, "notes": ["The gradients are for atoms at rest. Vzz is the tensor's principal value of largest size. A coupling is the size of eQVzz/h, for the isotope's tabulated quadrupole moment Q (Stone, IAEA, INDC(NDS)-0833, 2021). A site's number counts its element's sites in the structure's order.", "Spin–orbit coupling is left out, which can move the gradients at and beside Au. In our tests it moved some heavy elements' by next to nothing, and Bi's in Bi₂Se₃ by over half.", "At Sr, Pd, Al1 and Al2, a coarser mesh of k-points may change the gradient by up to a quarter, or by 0.04 × 10²¹ V/m² where it is small."], "values": {"sites": {"Sr": {"Vzz_1e21_V_per_m2": 1.66, "asymmetry": 0.0, "isotope": "87Sr", "quadrupole_coupling_size_MHz": 12.3, "highest_NQR_line_MHz": 2.04}, "Pd": {"Vzz_1e21_V_per_m2": -0.52, "asymmetry": 0.0, "isotope": "105Pd", "quadrupole_coupling_size_MHz": 8.26, "highest_NQR_line_MHz": 2.48}, "Au": {"Vzz_1e21_V_per_m2": 7.38, "asymmetry": 0.0, "Vzz_axis": "along c", "isotope": "197Au", "quadrupole_coupling_size_MHz": 97.6, "highest_NQR_line_MHz": 48.8}, "Al1": {"Vzz_1e21_V_per_m2": 0.7, "asymmetry": 0.0, "isotope": "27Al", "quadrupole_coupling_size_MHz": 2.49, "highest_NQR_line_MHz": 0.746}, "Al2": {"Vzz_1e21_V_per_m2": -0.58, "asymmetry": 0.0, "isotope": "27Al", "quadrupole_coupling_size_MHz": 2.04, "highest_NQR_line_MHz": 0.613}}}, "structure": {"origin_choice": 2, "cell": {"a": 4.518, "c": 10.171}, "sites": [["Sr", "2c", 0.25, 0.25, 0.2479], ["Pd", "2c", 0.25, 0.25, 0.6208], ["Au", "2a", 0.75, 0.25, 0], ["Al", "2b", 0.75, 0.25, 0.5], ["Al", "2c", 0.25, 0.25, 0.8697]], "relaxed_in": "r²SCAN", "starting_structure": "a calculated one from the Open Quantum Materials Database"}, "ground_state": {"method": "r²SCAN", "program": "our DFT code", "energy_above_hull_meV_per_atom": 78, "magnetic_order": "none"}, "notes_on_the_results": {"notes": ["By Löwdin's projections in our DFT code, Au's d orbitals hold 9.61 electrons, and dxy + dx²−y² − (dxz + dyz)/2 − dz² is 0.00, with z along the axis of Vzz. These counts move charge from anions to cations, so they compare only between sites with like neighbours, and to about 0.03 electron. A positive imbalance makes Vzz more positive, but uneven p orbitals, which aren't counted, often outweigh it.", "The gradient at Pd is what is left of large parts that cancel. In our repeats of gradients over 0.3 × 10²¹ V/m² that passed our other checks, our DFT code's and VASP's sizes differed by over a quarter at 3 of 36 sites of Pd.", "The gradient at Au is less sure than the known error says. Those of linear gold(I) were 11 to 38% too small, and those of square-planar gold(III) up to 1.9 mm/s off, most of all where the measured one is near zero."]}, "run_times": {"this_property": ["Our DFT code, r²SCAN single point with electric field gradients (10 atoms, 1,960 k-points): 82 s on 4 vCPUs (Intel Xeon).", "Our DFT code, r²SCAN single point with electric field gradients on a coarser k-mesh as a check (10 atoms, 968 k-points): 63 s on 4 vCPUs (Intel Xeon).", "Our DFT code, r²SCAN single point (10 atoms, 432 k-points): 16 s on 4 vCPUs (AMD EPYC).", "Together these used 11 vCPU-minutes."]}}